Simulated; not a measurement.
{"formula": "Sc4BCl6", "space_group": "Pbam", "property": "plasma frequency and Fermi velocity", "method": {"name": "r²SCAN", "program": "The DFT code and BoltzTraP2 26.3.1", "known_error": "In our tests on 28 metals, its plasma frequencies missed the measured ones by 13% in the median and were mostly too high, most of all in the magnets Fe and FeSn, at 1.7 and 2.6 times the measured."}, "notes": ["BoltzTraP2 interpolated the bands from 504 irreducible k-points. The sums over the Fermi surface are at 300 K, without spin–orbit coupling. The plasma frequency is Drude's, unscreened. All electrons are taken to have one mean free path λ, which isn't calculated. Correlations that make electrons heavier are left out."], "caution": "Some of these results are doubtful; see the notes after them.", "values": {"plasma_frequency_eV": 1.53, "rms_fermi_velocity_1e5_m_per_s": 2.44, "resistivity_times_mean_free_path_1e-16_ohm_m2": 53.4, "lowest_plasma_frequency_eV": 0.65, "highest_plasma_frequency_eV": 2.47, "resistivity_times_mean_free_path_along_best_axis_1e-16_ohm_m2": 21.1, "resistivity_times_mean_free_path_along_worst_axis_1e-16_ohm_m2": 238}, "structure": {"cell": {"a": 11.987, "b": 12.188, "c": 3.6}, "sites": [["Sc", "4g", 0.1311, 0.1412, 0], ["Sc", "4h", 0.0993, 0.9108, 0.5], ["B", "2a", 0, 0, 0], ["Cl", "4g", 0.218, 0.805, 0], ["Cl", "4h", 0.0341, 0.2577, 0.5], ["Cl", "4h", 0.2422, 0.5569, 0.5]], "relaxed_in": "r²SCAN", "starting_structure": "a measured one from the Crystallography Open Database"}, "ground_state": {"method": "r²SCAN", "program": "dft", "energy_above_hull_meV_per_atom": 0, "magnetic_order": "none"}, "notes_on_the_results": {"notes": ["The plasma frequency is 2.47 eV along c, 0.68 along b and 0.65 along a, with a root mean square of 1.53. On their own k-mesh, these sums have 0.36 states per eV and atom at the Fermi level.", "The resistivity times λ is 21.1 × 10⁻¹⁶ Ω m² along c, 219 along b and 238 along a, with a harmonic mean of 53.4.", "Its free electrons move almost only along one direction. Such a metal often opens a gap by a Peierls distortion, which needs a larger cell or less symmetry than the relaxation allows.", "The remaining notes are on the crystal's structure and ground state.", "The ground state's Fermi level lies about 0.2 eV above a gap of about 0.5 eV, with 2 electrons between them for every 22 atoms."]}, "run_times": {"this_property": ["r²SCAN single point with band energies, 7 runs (22 atoms, 108 k-points): from 17 s (bands at 36 k-points) to 52 s (bands at 504 k-points) on 16 vCPUs (AMD EPYC), summing to 4.5 min.", "BoltzTraP2, band interpolation and Boltzmann transport, 4 runs (22 atoms, 4 bands): from 2 s (36 irreducible k-points) to 4 s (504 irreducible k-points) on 4 vCPUs (AMD EPYC), summing to 12 s.", "Together these used 73 vCPU-minutes."]}}